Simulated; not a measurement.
{"formula": "V2MoCo9", "space_group": "R3m", "property": "plasma frequency and Fermi velocity", "method": {"name": "r²SCAN", "program": "The DFT code and BoltzTraP2 26.3.1", "known_error": "In our tests on 28 metals, its plasma frequencies missed the measured ones by 13% in the median and were mostly too high, most of all in the magnets Fe and FeSn, at 1.7 and 2.6 times the measured."}, "notes": ["BoltzTraP2 interpolated the bands from 512 irreducible k-points. The sums over the Fermi surface are at 300 K, without spin–orbit coupling. The plasma frequency is Drude's, unscreened. All electrons are taken to have one mean free path λ, which isn't calculated. Correlations that make electrons heavier are left out.", "These are the figures of the magnetic order that is given, and can change much with that order.", "The remaining notes are on the crystal's structure and ground state.", "r²SCAN puts the magnetic metals Cr, Fe and Co too low in energy beside many of their compounds, so one that has been made can seem unstable, most of all where that element is among its competing phases.", "r²SCAN can give a metal moments that are too large, or that the real one lacks, and can choose the wrong order."], "values": {"plasma_frequency_eV": 2.77, "rms_fermi_velocity_1e5_m_per_s": 2.26, "resistivity_times_mean_free_path_1e-16_ohm_m2": 19.3, "spin_polarisation_of_current_percent": -38}, "structure": {"cell": {"a": 5.007, "c": 18.204}, "sites": [["V", "3a", 0, 0, 0], ["V", "3a", 0, 0, 0.2178], ["Mo", "3a", 0, 0, 0.4376], ["Co", "9b", 0.163, 0.837, 0.7739], ["Co", "9b", 0.1679, 0.8321, 0.5523], ["Co", "9b", 0.1709, 0.8291, 0.3287]], "relaxed_in": "r²SCAN", "starting_structure": "a calculated one from the Materials Project"}, "ground_state": {"method": "r²SCAN", "program": "dft", "energy_above_hull_meV_per_atom": 81, "magnetic_order": "ferrimagnetic"}, "notes_on_the_results": {"notes": ["The resistivity times λ is 21.9 × 10⁻¹⁶ Ω m² in the ab plane and 15.6 along c, with a harmonic mean of 19.3.", "The mean plasma frequency is 1.55 eV for the majority spin and 2.30 eV for the minority spin, which add in squares. In these sums the two spins have 0.06 and 0.57 states per eV and atom, with root-mean-square velocities of 4.14 and 1.97 × 10⁵ m/s. With one relaxation time, the current's spin polarisation is 38%, in favour of the minority spin."]}, "run_times": {"this_property": ["r²SCAN single point with band energies, 6 runs (12 atoms, 700 k-points, spin-polarised): from 28 s (bands at 72 k-points) to 59 s (bands at 320 k-points) on 16 vCPUs (AMD EPYC), summing to 4.4 min.", "BoltzTraP2, band interpolation and Boltzmann transport, 3 runs (12 atoms): from 6 s (22 bands, 72 irreducible k-points) to 10 s (23 bands, 512 irreducible k-points) on 4 vCPUs (AMD EPYC), summing to 24 s.", "Together these used 72 vCPU-minutes."]}}